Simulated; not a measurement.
{"material": "amorphous SiO₂/largely crystalline HfO₂ with an oxide layer of 75% Tb and 25% Pr", "family": "dipole layers between amorphous silica and largely crystalline hafnia", "design": {"dopant": "Pr", "codopant": "Tb", "share": 75}, "added_cations_1e14_per_cm2": {"Pr": 1.81, "Tb": 5.44}, "method": "Learned potentials made this structure. NEP89 quenched the two films, and PET-MAD relaxed them, and then, with every mass set to 25 u, melted the middle of the stack at 5000 K, held it at 3200 K for 4.5 ps, cooled it to 1400 K in 9 ps and then to 100 K, and relaxed it. r²SCAN in our DFT code at 500 eV (PAW, Γ point, dipole correction) then relaxed it for up to 12 steps, towards 0.12 eV/Å. Atoms tagged 0 stayed where the potentials put them, and those tagged 2 moved as one body. The undoped stacks' and crystalline oxides' values were calculated beforehand in our DFT code, with the same PAW files. A threshold shift is the vacuum step of a blank, which is the same stack with a layer of HfO₂, less this stack's. The learned potential is poor for open 4f shells, so it melted La in place of Pr, and only the DFT relaxation tells the two apart. There Pr is trivalent, with its 4f electrons held in the core, so their levels are left out of the gap. The learned potential is poor for open 4f shells, so it melted Y in place of Tb, and only the DFT relaxation tells the two apart. There Tb is trivalent, with its 4f electrons held in the core, so their levels are left out of the gap.", "check_against_measurements": "This method missed its check: for six elements, differences between mean shifts were 0.32 V off, where 0.25 was allowed and predicting no change gives 0.44. That supports a large change's direction, and not its size. The other quantities are unchecked. No measured shift was compared for Pr. No measured shift was compared for Tb.", "limits": "There is no silicon channel, gate metal or fixed charge, and the layer was put at the interface by hand. The potentials have no explicit long-range electrostatics. PET-MAD's energies favour large dipoles more than r²SCAN's do, so it probably exaggerates differences between layers. The slab's free faces can set its gap. The melt's height is fixed by an assumed volume for each oxide, which the added thickness mostly repeats.", "note": "This is one small glass. Its step scatters from glass to glass by 0.6 to 1.2 V, depending on the layer, so only the mean of many is a prediction. A state's shares are as our DFT code divides it among the atoms, and another division would give other shares.", "caution": "Some of these results are doubtful; see the notes after them.", "zero_of_the_shifts": "The blank only adds HfO₂ to HfO₂, which should shift nothing, yet its vacuum step lies 0.26 ± 0.05 V from that of the stack with no layer, for an unknown cause. So the zero of these shifts is unsure by about that much, and those from the blank were mostly more negative than the measured ones.", "threshold_shift_of_all_cells_V": {"mean": -0.464, "standard_error": 0.074, "cells": 128, "mean_from_the_stack_with_no_layer": -0.199}, "r2SCAN": {"vacuum_step_hafnia_less_silica_eV": -1.606, "slab_gap_eV": 4.055, "highest_filled_state_shares": {"Si": 0.01, "O": 0.96, "Hf": 0.02, "Tb": 0.0, "Pr": 0.0}, "lowest_empty_state_shares": {"Si": 0.0, "O": 0.43, "Hf": 0.48, "Tb": 0.08, "Pr": 0.01}, "threshold_shift_V": 0.08, "largest_force_left_eV_per_angstrom": 0.084, "dopants": {"Pr": {"effective_coordination_number": 5.13, "oxygen_bond_angstrom": 2.444, "share_of_its_oxygens_on_Si": 0.7, "share_of_its_oxygens_on_Hf": 0.3}, "Tb": {"effective_coordination_number": 5.36, "oxygen_bond_angstrom": 2.268, "share_of_its_oxygens_on_Si": 0.35, "share_of_its_oxygens_on_Hf": 0.65}}, "Si_O_Si_bridges": 41, "oxygens_on_one_Si": 14, "O_O_bonds": 0}, "structure_from_the_learned_potentials": {"cell_angstrom": [10.5, 10.5, 30.0], "elements": "Si Si O O Si O Si O Si Si O O O O O O Si O O Si O O Si O O O O O Si O O O O Si O O Si Si O O Si O Si Si O O Si Si O O O O O O Si O O O O O O O Si O O Si O Si Si O O Si O O O Hf Hf O Hf Hf O Hf Hf O O O O O O Hf O O O O O O O O O Hf Hf O O O Hf Hf O O O Hf O O O O Hf O Hf O O Hf Hf O Hf Hf Hf Hf O O O O O Hf O Hf O O O O O Hf O O O Hf O Tb Pr O O Tb O O O O O Tb Pr Tb O O Tb O Tb O", "tags": "10101111000111100010000110110000000110011110001110101001110001100001000111221222111212212211122122212112111212222121112212112121112222112121112211111111111111111111", "positions_angstrom": [[1.003, 4.882, 13.807], [3.743, 7.962, 6.462], [1.14, 8.083, 15.262], [6.683, 7.696, 8.357], [0.008, 7.555, 14.221], [0.81, 10.232, 9.439], [5.985, 9.457, 12.235], [2.723, 5.613, 9.552], [7.82, 4.75, 7.515], [2.595, 2.684, 7.791], [5.491, 1.182, 6.628], [7.045, 3.477, 12.092], [5.1, 5.321, 12.707], [2.98, 1.09, 13.506], [5.896, 9.867, 10.688], [7.615, 5.301, 9.033], [2.109, 6.927, 8.771], [10.08, 1.79, 8.627], [6.316, 6.645, 10.827], [6.416, 6.373, 9.241], [4.412, 10.348, 8.59], [3.906, 3.559, 8.11], [4.159, 0.345, 7.054], [7.494, 9.012, 12.533], [5.16, 8.085, 12.664], [9.396, 4.462, 7.351], [5.531, 0.159, 13.228], [4.156, 1.263, 10.82], [6.806, 7.455, 6.745], [1.114, 6.364, 7.639], [6.284, 1.548, 9.125], [2.072, 2.208, 9.227], [2.573, 7.153, 5.61], [4.028, 4.717, 9.231], [5.128, 5.672, 8.578], [10.101, 4.062, 13.966], [10.497, 8.822, 9.614], [6.64, 1.864, 7.559], [7.368, 5.939, 6.489], [4.628, 2.863, 12.844], [4.876, 1.656, 16.601], [0.533, 1.827, 11.186], [9.01, 9.534, 12.304], [9.496, 8.738, 6.817], [3.752, 9.564, 6.162], [1.523, 3.654, 7.118], [4.531, 1.369, 13.607], [0.69, 1.34, 9.684], [4.621, 4.014, 10.577], [0.493, 5.216, 5.422], [7.2, 6.524, 13.462], [6.892, 3.44, 7.282], [6.29, 2.105, 17.21], [9.544, 8.254, 8.378], [1.056, 6.641, 6.047], [1.218, 7.758, 9.825], [9.941, 8.781, 13.381], [9.506, 8.988, 10.857], [3.296, 7.754, 8.026], [2.926, 1.389, 6.9], [8.011, 1.134, 7.162], [3.654, 2.692, 16.963], [5.528, 3.899, 11.951], [10.473, 7.84, 5.864], [5.292, 7.533, 6.129], [9.605, 1.288, 7.133], [10.063, 10.273, 6.752], [5.168, 0.56, 9.838], [0.107, 3.94, 6.414], [7.954, 8.522, 6.275], [10.096, 2.412, 6.025], [5.993, 6.678, 12.42], [3.596, 2.029, 20.145], [4.407, 0.109, 16.709], [1.913, 4.094, 22.761], [8.633, 0.593, 24.143], [7.026, 6.838, 15.422], [4.631, 7.599, 22.568], [3.386, 0.595, 24.153], [6.047, 2.345, 23.042], [8.958, 2.061, 15.452], [1.922, 9.232, 19.344], [4.59, 3.938, 20.419], [9.884, 4.097, 22.557], [0.564, 2.534, 20.59], [9.882, 0.596, 22.561], [4.682, 2.348, 24.519], [5.856, 9.246, 21.028], [4.632, 0.599, 22.565], [0.8, 5.845, 23.043], [7.571, 5.407, 16.695], [8.51, 7.399, 18.417], [6.366, 0.489, 19.157], [9.881, 7.596, 22.558], [1.912, 7.597, 22.763], [3.83, 9.708, 19.478], [9.93, 2.348, 24.517], [7.49, 9.346, 24.567], [7.49, 5.841, 24.572], [9.894, 1.045, 16.842], [6.047, 9.345, 23.045], [2.164, 8.149, 17.578], [8.539, 2.249, 20.679], [2.239, 2.345, 24.578], [9.392, 7.567, 20.412], [9.852, 0.649, 20.318], [5.451, 5.819, 20.92], [2.24, 9.346, 24.577], [8.683, 9.445, 20.197], [3.384, 7.595, 24.155], [7.162, 0.595, 22.751], [4.632, 4.103, 22.567], [1.912, 0.595, 22.765], [8.756, 1.074, 18.421], [0.799, 2.345, 23.046], [5.953, 2.402, 20.901], [7.218, 5.769, 18.692], [5.974, 4.122, 18.977], [9.931, 9.341, 24.517], [8.636, 7.592, 24.144], [9.563, 4.017, 20.492], [7.489, 2.343, 24.566], [4.924, 0.543, 20.466], [4.796, 7.675, 20.389], [0.798, 9.344, 23.046], [0.054, 7.77, 16.999], [7.162, 4.095, 22.752], [5.836, 7.336, 18.69], [5.02, 6.361, 15.479], [5.099, 2.002, 14.996], [7.159, 7.593, 22.759], [3.384, 4.095, 24.154], [9.931, 5.842, 24.514], [8.635, 4.093, 24.142], [0.398, 5.706, 20.79], [6.528, 8.57, 16.193], [4.682, 5.846, 24.529], [1.649, 4.944, 15.313], [2.239, 5.846, 24.574], [7.159, 2.378, 19.023], [0.342, 7.89, 19.115], [8.296, 5.813, 20.478], [4.684, 9.348, 24.523], [6.045, 5.843, 23.05], [0.888, 0.419, 18.686], [2.567, 2.385, 11.721], [4.018, 8.51, 16.081], [0.46, 2.714, 17.204], [2.858, 7.474, 20.185], [8.729, 2.515, 13.229], [9.513, 9.532, 16.839], [8.985, 0.596, 12.537], [3.009, 4.401, 19.294], [8.631, 3.951, 18.647], [2.181, 4.204, 12.941], [9.725, 4.324, 16.318], [3.836, 4.357, 14.972], [2.13, 2.434, 18.61], [0.594, 6.378, 13.279], [0.732, 9.59, 20.975], [7.486, 9.354, 18.104], [0.236, 5.807, 17.512], [1.725, 6.051, 19.068], [9.368, 6.987, 15.318]]}, "structure_after_r2SCAN": {"cell_angstrom": [10.5, 10.5, 30.0], "elements": "Si Si O O Si O Si O Si Si O O O O O O Si O O Si O O Si O O O O O Si O O O O Si O O Si Si O O Si O Si Si O O Si Si O O O O O O Si O O O O O O O Si O O Si O Si Si O O Si O O O Hf Hf O Hf Hf O Hf Hf O O O O O O Hf O O O O O O O O O Hf Hf O O O Hf Hf O O O Hf O O O O Hf O Hf O O Hf Hf O Hf Hf Hf Hf O O O O O Hf O Hf O O O O O Hf O O O Hf O Tb Pr O O Tb O O O O O Tb Pr Tb O O Tb O Tb O", "tags": "10101111000111100010000110110000000110011110001110101001110001100001000111221222111212212211122122212112111212222121112212112121112222112121112211111111111111111111", "positions_angstrom": [[1.032, 4.9, 13.75], [3.743, 7.962, 6.462], [1.243, 8.094, 15.252], [6.683, 7.696, 8.357], [0.096, 7.584, 14.216], [0.836, 10.218, 9.372], [6.043, 9.475, 12.226], [2.721, 5.61, 9.543], [7.82, 4.75, 7.515], [2.595, 2.684, 7.791], [5.491, 1.182, 6.628], [7.037, 3.507, 12.079], [5.11, 5.351, 12.711], [3.046, 1.134, 13.569], [5.934, 9.859, 10.673], [7.615, 5.301, 9.033], [2.109, 6.927, 8.771], [10.08, 1.79, 8.627], [6.325, 6.649, 10.826], [6.416, 6.373, 9.241], [4.412, 10.348, 8.59], [3.906, 3.559, 8.11], [4.159, 0.345, 7.054], [7.55, 9.03, 12.534], [5.219, 8.11, 12.672], [9.396, 4.462, 7.351], [5.598, 0.203, 13.196], [4.194, 1.255, 10.842], [6.806, 7.455, 6.745], [1.114, 6.364, 7.639], [6.284, 1.548, 9.125], [2.072, 2.208, 9.227], [2.573, 7.153, 5.61], [4.028, 4.717, 9.231], [5.128, 5.672, 8.578], [10.13, 4.087, 13.891], [10.513, 8.824, 9.604], [6.64, 1.864, 7.559], [7.368, 5.939, 6.489], [4.634, 2.904, 12.848], [5.029, 1.735, 16.562], [0.552, 1.753, 11.178], [9.067, 9.56, 12.32], [9.496, 8.738, 6.817], [3.752, 9.564, 6.162], [1.523, 3.654, 7.118], [4.604, 1.406, 13.608], [0.702, 1.315, 9.664], [4.604, 4.02, 10.583], [0.493, 5.216, 5.422], [7.251, 6.52, 13.442], [6.892, 3.44, 7.282], [6.444, 2.144, 17.198], [9.544, 8.254, 8.378], [1.056, 6.641, 6.047], [1.222, 7.753, 9.829], [10.008, 8.816, 13.395], [9.556, 9.034, 10.865], [3.296, 7.754, 8.026], [2.926, 1.389, 6.9], [8.011, 1.134, 7.162], [3.824, 2.808, 16.899], [5.522, 3.929, 11.942], [10.473, 7.84, 5.864], [5.292, 7.533, 6.129], [9.605, 1.288, 7.133], [10.063, 10.273, 6.752], [5.184, 0.55, 9.838], [0.107, 3.94, 6.414], [7.954, 8.522, 6.275], [10.096, 2.412, 6.025], [6.028, 6.694, 12.422], [3.786, 2.066, 20.144], [4.52, 0.212, 16.697], [2.076, 4.144, 22.764], [8.796, 0.643, 24.146], [7.136, 6.834, 15.406], [4.794, 7.649, 22.57], [3.549, 0.645, 24.155], [6.21, 2.395, 23.045], [9.096, 2.082, 15.489], [2.081, 9.272, 19.352], [4.761, 3.979, 20.428], [10.047, 4.147, 22.56], [0.73, 2.581, 20.581], [10.046, 0.646, 22.563], [4.845, 2.399, 24.522], [6.025, 9.281, 21.026], [4.795, 0.649, 22.568], [0.963, 5.895, 23.045], [7.703, 5.442, 16.697], [8.646, 7.436, 18.462], [6.542, 0.535, 19.157], [10.044, 7.646, 22.56], [2.075, 7.647, 22.765], [3.998, 9.746, 19.464], [10.093, 2.398, 24.52], [7.653, 9.396, 24.569], [7.653, 5.891, 24.574], [10.08, 1.078, 16.841], [6.21, 9.395, 23.047], [2.329, 8.131, 17.596], [8.706, 2.291, 20.673], [2.402, 2.396, 24.581], [9.551, 7.58, 20.412], [10.023, 0.692, 20.312], [5.624, 5.87, 20.922], [2.404, 9.396, 24.58], [8.877, 9.489, 20.209], [3.548, 7.646, 24.157], [7.325, 0.645, 22.754], [4.795, 4.153, 22.57], [2.075, 0.646, 22.767], [8.925, 1.116, 18.411], [0.962, 2.395, 23.049], [6.128, 2.445, 20.903], [7.364, 5.801, 18.692], [6.126, 4.16, 18.975], [10.094, 9.392, 24.52], [8.799, 7.642, 24.146], [9.716, 4.051, 20.496], [7.652, 2.393, 24.568], [5.103, 0.578, 20.46], [4.946, 7.722, 20.389], [0.961, 9.395, 23.048], [0.196, 7.791, 16.997], [7.325, 4.145, 22.755], [5.92, 7.344, 18.66], [5.12, 6.356, 15.483], [5.256, 2.065, 14.955], [7.322, 7.643, 22.762], [3.548, 4.145, 24.156], [10.094, 5.893, 24.517], [8.798, 4.143, 24.144], [0.542, 5.78, 20.794], [6.684, 8.56, 16.205], [4.845, 5.896, 24.532], [1.644, 4.93, 15.274], [2.402, 5.896, 24.576], [7.318, 2.424, 19.003], [0.49, 7.955, 19.114], [8.44, 5.834, 20.49], [4.847, 9.398, 24.526], [6.208, 5.893, 23.053], [1.051, 0.454, 18.675], [2.567, 2.36, 11.729], [4.233, 8.498, 16.241], [0.619, 2.751, 17.205], [3.004, 7.537, 20.22], [8.695, 2.541, 13.265], [9.662, 9.562, 16.868], [9.019, 0.621, 12.567], [3.172, 4.427, 19.328], [8.782, 4.003, 18.647], [2.224, 4.228, 12.903], [9.888, 4.358, 16.295], [3.877, 4.381, 14.907], [2.325, 2.46, 18.587], [0.655, 6.413, 13.249], [0.932, 9.661, 20.981], [7.689, 9.422, 18.094], [0.362, 5.85, 17.539], [1.896, 6.098, 19.067], [9.471, 7.005, 15.322]]}, "notes_on_the_results": {"known_limit": "Where our DFT code holds a lanthanide's 4f shell in the core, it uses pslibrary's PAW files with an added f projector. That projector was set by agreement with VASP, so a repeat in VASP isn't wholly independent. "}, "run_times": ["melt and quench of 2 cells with the learned potential PET-MAD, 64 runs (164 atoms): 2,642 to 5,636 s each on 4 vCPUs (AMD EPYC, Intel Xeon).", "r²SCAN relaxation in our DFT code, 128 runs (164 atoms): 145 to 1,518 s each on 16 vCPUs (AMD EPYC, Intel Xeon).", "HSE06 single point in our DFT code, 4 runs (164 atoms): 459 to 726 s each on 16 vCPUs (AMD EPYC)."]}